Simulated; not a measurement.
{"formula": "Ga3AlAs4", "space_group": "P-43m", "property": "effective masses", "method": {"name": "r²SCAN without spin–orbit coupling or phonons, as the bare bands' conductivity masses, averaged over each edge's carriers at 300 K", "program": "The DFT code and BoltzTraP2 26.3.1", "known_error": "In our tests against HSE06 with spin–orbit coupling, r²SCAN's mean masses were 8% off for the electrons of 12 semiconductors and 13% off for the holes of nine, which were mostly too light."}, "notes": ["The distance to the next band is the least at one k-point, among the states within 0.1 eV of the edge.", "Spin–orbit coupling splits a degenerate valence top, and in our tests on nine cubic crystals made the holes' density-of-states mass 1.8 times lighter.", "The remaining notes are on the crystal's structure and ground state.", "The gap in r²SCAN is typically 20 to 30% too narrow, by our tests."], "values": {"electron_mass_mₑ": 0.093, "electron_density_of_states_mass_mₑ": 0.088, "effective_density_of_conduction_states_at_300_K_per_cm3": 6.6e+17, "conduction_bottom_at": "Γ", "distance_to_the_next_conduction_band_eV": 0.41, "hole_mass_mₑ": 0.4, "hole_density_of_states_mass_mₑ": 1.4, "effective_density_of_valence_states_at_300_K_per_cm3": 4.4e+19, "valence_top_at": "Γ", "distance_to_the_next_valence_band_eV": 0.0}, "structure": {"cell": {"a": 5.671}, "sites": [["Ga", "3c", 0, 0.5, 0.5], ["Al", "1a", 0, 0, 0], ["As", "4e", 0.2498, 0.2498, 0.2498]], "relaxed_in": "r²SCAN", "starting_structure": "an ordered model of a disordered alloy, made by putting other elements into a structure from the Materials Project or the Crystallography Open Database and relaxing it with the learned potential PET-OMat"}, "ground_state": {"method": "r²SCAN", "program": "dft", "energy_above_hull_meV_per_atom": 3, "magnetic_order": "none"}, "notes_on_the_results": {"notes": ["Three bands meet at the valence top."]}, "run_times": {"this_property": ["r²SCAN single point with band energies, 3 runs (8 atoms, 54 k-points): from 8 s (bands at 20 k-points) to 21 s (bands at 137 k-points) on 4 vCPUs (AMD EPYC), summing to 44 s.", "r²SCAN single point with band energies, 3 runs (8 atoms, 54 k-points): from 10 s (bands at 320 k-points) to 11 s (bands at 248 k-points) on 16 vCPUs (AMD EPYC), summing to 31 s.", "BoltzTraP2, band interpolation and Boltzmann transport (8 atoms, 6 bands, 462 irreducible k-points): 9 s on 4 vCPUs (Intel Xeon).", "Together these used 12 vCPU-minutes."]}}